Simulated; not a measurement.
{"material": "amorphous W₅₁Ti₄₉", "nominal_atomic_percent": {"Ti": 49.0, "W": 51.0}, "how_its_cells_were_made": "The learned potential PET-MAD-S 1.6 cooled 6 melts of about 100 atoms (starting temperature 2600 K) at 20 to 180 K/ps, with its pressure corrected to DFT's, to 45% of their starting temperature, and then to 300 K in a few ps. VASP, in r²SCAN at one k-point, without spin, then relaxed each glass's atoms and volume at 0 K. So fast a quench leaves more disorder than a real glass has, and the composition may really crystallise or unmix.", "cells": 3, "density": {"method": "The volume that VASP's r²SCAN gave after the learned potential's quench.", "known_error": "Against 31 measured amorphous metals it was 3% high on average, and its root-mean-square error in a change was 9%.", "g_per_cm3": 11.7}, "resistivity": {"method": "Calculated by the Kubo–Greenwood formula, in r²SCAN without spin, by our plane-wave PAW DFT code, at 500 eV on a shifted 3×3×3 mesh. The formula's delta function is broadened to a half-width of 0.1 eV at 1/e of its height. The cells' conductivities are averaged over the axes and then over the cells. The structure is VASP's relaxed one, with no thermal motion, so the temperature enters only by the Fermi function. Spin–orbit coupling, localisation beyond the cell, and a real sample's impurities, voids and surfaces are left out.", "known_error": "It narrowly missed our bar on 93 measured amorphous metals with under 40% of Mn, Fe and Co. It was about 10% low on average, and the root-mean-square error of the logarithm was 26% (32% among films), against 53% for one constant. By a split made afterwards, the 71 that are based on transition metals give 21% against 28%, with 83% of clearly different pairs in the right order, where our bar is 85%. All ten that measure over 300 µΩ cm came out at 0.4 to 0.7 of that. Only one of the 93 held nitrogen, and none was a boride or phosphide of an early transition metal.", "numerical_tests": "In tests on other cells, a 4×4×4 mesh moved seven resistivities by −2 to +7%. In PBEsol, 200 atoms moved three glasses' by about 1%, and raised a better conductor's by 19%. Our own sum on VASP's matrix elements agreed within 3% in three cells, in r²SCAN and PBEsol.", "cautions": ["Some of these results are doubtful; see the notes after them."], "at_300_k_microohm_cm": 154.0, "its_standard_error_over_the_cells": 4.0, "by_cell_microohm_cm": {"1": 146.0, "2": 157.0, "3": 160.0}, "at_other_broadenings_microohm_cm": {"0.05 eV": 163.0, "0.2 eV": 149.0, "0.4 eV": 143.0}, "notes_on_the_results": {"cautions": ["In cells 2 and 3, Bragg reflections are stronger than in most of our glasses, and such partial order can lower the resistivity.", "In cells 2 and 3, the program found no broadening at which the conductivity is level at 300 K.", "Among the checked alloys that were calculated at 100 to 200 µΩ cm, one constant did as well as this method (22%), so a small difference from another such alloy may not be real."]}}, "thermal_conductivity": {"method": "The electrons' part is from the same Kubo–Greenwood sums, in r²SCAN without spin, by our plane-wave PAW DFT code. The vibrations' part is by the harmonic theory of Allen and Feldman, in r²SCAN without spin, by our plane-wave PAW DFT code. That relaxed the atoms of cells 1 and 2 again, and found the force constants by perturbation theory, at 500 eV and Γ with the levels smeared by 0.2 eV. They were interpolated to 4×4×4 wavevectors, and the theory's delta function was given a standard deviation of 0.51 to 0.53 meV. The structure is frozen at every temperature. Anharmonicity and the long free paths of sound waves are left out.", "known_error": "It failed our check on 17 totals from laboratories, with a root-mean-square error of the logarithm of 44%, against 42% for a guess from one resistivity for all. Without one paper's three Fe–Sn films, whose values are indirect, those are 27 and 39%. By a split made afterwards, the seven non-magnetic ones, all bulk glasses of Zr or Pd, give 9 and 15%, but are too few to judge by. The electrons' part has the resistivity's error. In five non-magnetic glasses the vibrations' part was 0.4 to 0.8 of what the measured total leaves after the Wiedemann–Franz law. Only room temperature was compared.", "total_at_300_k_w_per_m_k": 5.32, "electrons_part_at_300_k_w_per_m_k": 4.79, "their_lorenz_number_v2_per_k2": 2.46e-08, "vibrations_part_at_300_k_w_per_m_k": 0.53, "total_by_temperature_w_per_m_k": {"100 K": 2.0, "150 K": 2.85, "200 K": 3.68, "250 K": 4.5, "300 K": 5.32, "400 K": 7.0, "500 K": 8.69, "600 K": 10.4}}, "thermopower": {"method": "The same Kubo–Greenwood sums, in r²SCAN without spin, by our plane-wave PAW DFT code.", "known_error": "It isn't converged in the mesh or the broadening, and halving or doubling that flipped its sign in about a third of 270 alloys. In three papers' nine glasses, eight of them based on Ca or Ga, its sign was right, and its root-mean-square error was 4 µV/K, against 6 for guessing zero. It didn't follow their changes with composition.", "at_300_k_microvolt_per_k": 2.4, "its_standard_error_over_the_cells": 0.8, "at_other_broadenings_microvolt_per_k": {"0.05 eV": 3.6, "0.2 eV": 2.0}}, "density_of_states": {"method": "Our sums over the same levels, in r²SCAN without spin, by our plane-wave PAW DFT code, each broadened by exp(−x²/s²) with s = 0.15 eV, and counting both spins.", "known_error": "It wasn't checked against measurements. A measured Sommerfeld coefficient is larger than the bare one, by the electrons' coupling to vibrations and spins.", "at_the_fermi_level_per_ev_and_atom": 0.94, "bare_sommerfeld_coefficient_mj_per_k2_and_mole_of_atoms": 2.2, "by_depth_below_the_fermi_level_per_ev_and_atom": {"0.5 eV": 1.1, "1 eV": 1.22, "1.5 eV": 1.23, "2 eV": 1.19, "2.5 eV": 1.04, "3 eV": 0.78, "3.5 eV": 0.79, "4 eV": 0.76, "4.5 eV": 0.55, "5 eV": 0.3, "5.5 eV": 0.18, "6 eV": 0.14, "6.5 eV": 0.1, "7 eV": 0.09, "7.5 eV": 0.05, "8 eV": 0.04}}, "thermodynamics": {"method": "Our harmonic sums over the modes of cells 1 and 2, in r²SCAN without spin, by our plane-wave PAW DFT code, at constant volume and with no part for electrons or spins.", "known_error": "They weren't checked against measurements. They leave out anharmonicity, expansion, the glass transition and the configurational entropy.", "heat_capacity_j_per_g_k": {"100 K": 0.136, "150 K": 0.17, "200 K": 0.187, "250 K": 0.195, "300 K": 0.2, "400 K": 0.206, "500 K": 0.208, "600 K": 0.21}, "vibrational_entropy_at_300_k_j_per_k_and_mole_of_atoms": 34.7, "zero_point_energy_mev_per_atom": 30.6}, "notes_on_the_results": {"remarks": ["1 of the 6 melts showed Bragg peaks at first, and ended amorphous only when cooled again, faster.", "3 of the 6 melts ended with crystallites or stacked layers, and are left out."]}, "run_times": ["r²SCAN ground state and Kubo–Greenwood sums in our DFT code, 3 runs (100 atoms): 293 to 373 s each on 16 vCPUs (AMD EPYC).", "r²SCAN relaxation, perturbation theory and Allen–Feldman sums in our DFT code, 2 runs (100 atoms): 777 to 822 s each on 16 vCPUs (AMD EPYC)."]}